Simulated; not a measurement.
{"reaction": "AuMe(NH3) → AuMe + NH3", "what": "Loss of NH3 from ammine(methyl)gold as a neutral molecule, in the gas", "ligands": {"Me": "methyl", "NH3": "ammine"}, "about": "Each species is calculated as one uncharged molecule in vacuum, in its lowest form found, whatever its form in a real solid, liquid or vapour. Molecules are chosen to fill series, and some have never been made.", "series": ["Loss of L from AuMeL as a neutral molecule, in the gas"], "method": {"program": "The DFT code, in Gaussian basis sets, with all electrons and scalar relativity (X2C).", "structures": "Shapes, conformers and spins were searched with the learned potential OrbMol-v2. The lowest few of each spin were then relaxed in PBE0-D3(BJ), which also gave the harmonic vibrations. That used x2c-TZVPPall on C and H, and the energies' basis on other atoms.", "energies": "Single points on those structures, each with a search for lower electronic states, in x2c-TZVPPall (quadruple zeta from K on) with added diffuse functions, and with no counterpoise correction. Open shells are unrestricted, and so is a singlet where that lowers it. Each species has the spin that is lowest in ωB97M-V, which is the main method. ωB97M(2) is a double hybrid. Its second-order term can fail badly for a partly filled d shell, above all in the first row.", "CCSD(T)": "On restricted Hartree–Fock orbitals, in x2c-TZVPPall, plus MP2's change on going to x2c-QZVPPall with added diffuse functions. Hf to Hg instead have cc-pwCVTZ-PP and cc-pwCVQZ-PP, with core potentials. The valence is correlated, with any shells just under it, and the rest is frozen. It isn't extrapolated to a complete basis.", "thermal_terms": "An ideal gas at 1 bar, of rigid rotors with PBE0-D3(BJ)'s unscaled harmonic vibrations. The entropy of modes under about 100 cm⁻¹ is damped by Grimme's formula. Only one conformer counts, so entropies and free energies of floppy molecules are rough. All the methods share these terms, and the spin–orbit shift.", "charges_and_bond_orders": "Intrinsic charges and spin populations come from the DFT code's own form of intrinsic atomic orbitals, and bond orders are Wiberg–Mayer indices in similar orbitals.", "spin_orbit_coupling": "Its shift is that of self-consistent two-component PBE0, in a triple-zeta basis with spin–orbit core potentials on heavy atoms. A light degenerate radical has its first-order lowering instead, and a free F, Cl or Br atom has its hydride's shift plus that lowering (an atom's from the DFT code's built-in PBE atom)."}, "check_against_measurements": "On 25 measured binding enthalpies of neutral ligands (mostly CO on transition metals, and amines and ethers on group 13), ωB97M-V is off by a mean of 13 kJ/mol (12%), and misses the marks that were set beforehand. Its changes between like molecules are 52% off, and 23 of the 27 clear ones have the right sign. The other methods' mean errors are PBE0-D3(BJ) 14% (a miss), r²SCAN-D4 17% (a miss), ωB97M(2) 27% (a miss), CCSD(T) 9.9% on 18. CCSD(T)'s leaves out 2 cases with a free Cu atom or opposed spins, withheld by a rule made after this check showed that such values can be far off.", "check_of_the_search": "Of 139 random reactions that were searched again, with 2.5 times the effort and other random starts, 0 of 263 species and 2 of 32 saddles came out over 4 kJ/mol lower. The largest fall in a barrier was 41 kJ/mol (13%). The reaction enthalpies moved by a mean of 0.1 kJ/mol (0.04%). That leaves out 1 whose repeat hadn't ended.", "products_less_reactants": {"enthalpy_at_298_K_kJ_per_mol": {"ωB97M-V": 122.9, "PBE0-D3(BJ)": 122.4, "r²SCAN-D4": 122.5, "ωB97M(2)": 128.4, "CCSD(T)": 118.5}, "agreement": "The 5 values agree on its sign. They span 10 kJ/mol, or 8% of ωB97M-V's.", "its_parts_kJ_per_mol": {"ωB97M-V electronic energy": 129.0, "spin–orbit shift": 2.6, "PBE0-D3(BJ) zero-point energy": -11.4, "heating to 298 K": 2.7}, "PBE0-D3(BJ)_entropy_at_298_K_J_per_mol_K": 135, "ωB97M-V_Gibbs_energy_at_1_bar_kJ_per_mol": {"298 K": 83, "500 K": 54, "700 K": 27}, "D3(BJ)_dispersion's_part_of_PBE0's_value_kJ_per_mol": 4.9}, "the_broken_bond_in_PBE0-D3(BJ)": {"ligand": "NH3", "distances_Å": {"Au–N": 2.151}, "bond_order": 0.28, "relaxed_force_constant_N_per_m": 136, "ligand's_intrinsic_charge_e": 0.16, "ligand's_Bader_charge_e": 0.17, "electronic_energy_to_part_the_unrelaxed_fragments_kJ_per_mol": 131, "their_relaxation_afterwards_kJ_per_mol": {"the rest": -3, "the ligand": 0}}, "ceilings_on_the_rate": {"method": "A rough ceiling, as no path was searched: the equilibrium constant, times the rate at which the two products would rejoin if every collision of hard spheres 5 Å across did so, and at most kT/h. A barrier to rejoining, a change of spin or the need to line up makes the real rate lower, perhaps by powers of ten. It's the forward rate alone, in the high-pressure limit, so a small molecule at a reactor's pressure can be far slower, and a surface far faster. The rates aren't checked against measurements, and an error of 10 kJ/mol changes one 8-fold at 300 °C. The methods share their entropies, whose error can be tenfold too, and isn't in the spread.", "200 °C": {"log10_of_the_rate_per_s": {"ωB97M-V": 3.6, "PBE0-D3(BJ)": 3.6, "r²SCAN-D4": 3.6, "ωB97M(2)": 3.0, "CCSD(T)": 4.0}, "spread_across_methods_in_powers_of_ten": 1.1, "in_ωB97M-V": {"set_by": "the products' parting", "ΔH_kJ_per_mol": 121, "log10_of_the_prefactor_of_exp(−ΔH/RT)_per_s": 17.0}}, "300 °C": {"log10_of_the_rate_per_s": {"ωB97M-V": 5.9, "PBE0-D3(BJ)": 5.9, "r²SCAN-D4": 5.9, "ωB97M(2)": 5.4, "CCSD(T)": 6.3}, "spread_across_methods_in_powers_of_ten": 0.9, "in_ωB97M-V": {"set_by": "the products' parting", "ΔH_kJ_per_mol": 120, "log10_of_the_prefactor_of_exp(−ΔH/RT)_per_s": 16.9}}, "400 °C": {"log10_of_the_rate_per_s": {"ωB97M-V": 7.5, "PBE0-D3(BJ)": 7.6, "r²SCAN-D4": 7.6, "ωB97M(2)": 7.1, "CCSD(T)": 7.9}, "spread_across_methods_in_powers_of_ten": 0.8, "in_ωB97M-V": {"set_by": "the products' parting", "ΔH_kJ_per_mol": 119, "log10_of_the_prefactor_of_exp(−ΔH/RT)_per_s": 16.8}}}, "species": [{"species": "AuMe(NH3)", "name": "ammine(methyl)gold", "formula": "CH6AuN", "spin": "singlet", "starts_relaxed": {"by the learned potential": 32, "by DFT, until clearly higher": 1}, "in_PBE0-D3(BJ)": {"bonds_to_the_centre": [{"ligand": "Me", "count": 1, "distances_Å": {"Au–C": 2.012}, "bond_order": 0.8, "relaxed_force_constant_N_per_m": 274, "ligand's_intrinsic_charge_e": -0.38}, {"ligand": "NH3", "count": 1, "distances_Å": {"Au–N": 2.151}, "bond_order": 0.28, "relaxed_force_constant_N_per_m": 136, "ligand's_intrinsic_charge_e": 0.16}], "angles_degrees": {"C–Au–N": [180]}, "centre's_charge_e": {"intrinsic": 0.22, "Bader": 0.04}, "dipole_moment_D": 5.61, "highest_filled_level_eV": -6.26, "orbital_gap_eV": 5.38, "zero_point_energy_kJ_per_mol": 195.6, "entropy_at_298_K_J_per_mol_K": 316, "strongest_harmonic_infrared_bands_[cm⁻¹,km/mol]": [[792, 38], [1192, 147], [1656, 50], [3027, 44], [3618, 76]], "atoms_Å": "Au 0.000 0.000 0.000; C 1.222 -0.596 -1.483; H 1.460 0.241 -2.145; H 2.159 -0.990 -1.080; H 0.751 -1.380 -2.081; N -1.312 0.637 1.581; H -1.577 1.608 1.466; H -0.866 0.540 2.486; H -2.158 0.080 1.589"}}, {"species": "AuMe", "name": "methylgold", "formula": "CH3Au", "spin": "singlet", "spins_tried": ["singlet", "triplet"], "starts_relaxed": {"by the learned potential": 22, "by DFT, until clearly higher": 10}, "in_PBE0-D3(BJ)": {"bonds_to_the_centre": [{"ligand": "Me", "count": 1, "distances_Å": {"Au–C": 2.001}, "bond_order": 1.03, "relaxed_force_constant_N_per_m": 252, "ligand's_intrinsic_charge_e": -0.14}], "centre's_charge_e": {"intrinsic": 0.14, "Bader": -0.01}, "dipole_moment_D": 0.39, "highest_filled_level_eV": -7.04, "orbital_gap_eV": 4.98, "zero_point_energy_kJ_per_mol": 93.6, "entropy_at_298_K_J_per_mol_K": 258, "strongest_harmonic_infrared_bands_[cm⁻¹,km/mol]": [[801, 59], [1202, 40], [1441, 2], [3059, 10], [3169, 2]], "atoms_Å": "Au 0.000 0.000 0.000; C -0.574 1.166 -1.521; H -1.550 1.582 -1.271; H -0.629 0.545 -2.413; H 0.170 1.953 -1.635"}}, {"species": "NH3", "name": "ammonia", "formula": "H3N", "smiles": "N", "spin": "singlet"}], "run_times": ["search over shapes, conformers and spins, with the learned potential OrbMol-v2, 3 runs (4 to 9 atoms): 11 to 32 s each on 4 vCPUs (AMD EPYC).", "PBE0-D3(BJ) relaxations and vibrations, in the DFT code, 3 runs (4 to 9 atoms): 7 to 449 s each on 4 vCPUs (AMD EPYC).", "single points in four functionals, with PBE0's charges and bond orders, in the DFT code, 3 runs (4 to 9 atoms): 15 to 108 s each on 4 vCPUs (AMD EPYC).", "PBE0 single points without and with spin–orbit coupling, in the DFT code, 3 runs (4 to 9 atoms): 3 to 10 s each on 4 vCPUs (AMD EPYC).", "CCSD(T) in a triple-zeta basis, and MP2 in a quadruple-zeta one, in the DFT code (9 atoms): 28 s on 16 vCPUs (AMD EPYC).", "CCSD(T) in a triple-zeta basis, and MP2 in a quadruple-zeta one, in the DFT code (5 atoms): 19 s on 8 vCPUs (AMD EPYC).", "CCSD(T) in a triple-zeta basis, and MP2 in a quadruple-zeta one, in the DFT code (4 atoms): 3 s on 4 vCPUs (AMD EPYC).", "PBE0-D3(BJ) single points of the two unrelaxed fragments, in the DFT code (5 atoms): 17 s on 4 vCPUs (AMD EPYC)."]}